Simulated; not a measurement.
{"material": "amorphous Zn₅₃Ga₃₈Hf₉ oxide", "nominal_atomic_percent": {"Ga": 16.67, "Hf": 3.95, "O": 56.14, "Zn": 23.25}, "how_its_cells_were_made": "The learned potential PET-MAD-S 1.6 cooled 6 melts of about 99 atoms (starting temperature 2900 to 3200 K) at 64 to 71 K/ps, with its pressure corrected to DFT's, to 45% of their starting temperature, and then to 300 K in a few ps. VASP, in r²SCAN+rVV10 without spin, then relaxed each glass's atoms and volume at 0 K. Springs kept the hot anions from pairing. So fast a quench leaves more disorder than a real glass has, and the composition may really crystallise or unmix.", "cell": "Number 4 of 6. One cell's values scatter about the glass's.", "atoms_in_the_cell": {"Ga": 16, "Hf": 4, "O": 55, "Zn": 23}, "structure": {"method": "A learned potential's quench, last relaxed in r²SCAN+rVV10 by our DFT code.", "cubic_cell_side_angstrom": 10.609, "positions_angstrom": {"Ga": [[3.44, 8.47, 3.36], [6.89, 7.15, 0.57], [4.45, 0.84, 2.86], [5.6, 5.73, 6.1], [1.02, 5.98, 3.08], [9.25, 7.34, 8.81], [10.1, 9.67, 6.82], [1.05, 8.09, 5.35], [10.13, 10.33, 3.38], [8.24, 4.18, 5.6], [7.11, 9.41, 3.0], [6.1, 0.1, 5.63], [9.23, 4.12, 8.22], [3.38, 2.06, 10.19], [4.16, 8.62, 10.07], [2.66, 3.36, 2.28]], "Hf": [[6.24, 0.82, 0.38], [1.06, 7.91, 0.86], [4.01, 5.39, 10.53], [5.64, 3.62, 8.27]], "O": [[5.03, 7.18, 0.22], [3.07, 10.23, 3.03], [0.42, 6.49, 4.71], [9.55, 3.36, 0.95], [8.42, 0.17, 2.95], [9.25, 5.3, 6.74], [7.37, 6.01, 4.9], [1.46, 3.42, 5.88], [2.64, 9.14, 0.36], [9.69, 5.63, 9.34], [5.77, 4.65, 10.04], [6.9, 2.3, 1.48], [5.49, 9.79, 9.71], [5.36, 1.93, 9.42], [0.21, 3.2, 8.79], [7.71, 3.31, 8.95], [2.15, 6.37, 10.18], [4.42, 10.39, 6.35], [10.26, 9.35, 4.96], [0.78, 8.38, 7.16], [6.99, 9.34, 4.82], [10.52, 6.45, 1.7], [4.29, 1.36, 1.04], [5.82, 10.31, 2.07], [5.05, 7.64, 3.22], [1.3, 0.69, 6.13], [0.42, 9.29, 2.14], [0.65, 0.43, 10.54], [6.56, 4.04, 6.43], [8.54, 3.49, 3.91], [4.27, 2.63, 6.86], [7.65, 7.95, 2.08], [7.58, 5.54, 1.26], [2.84, 8.16, 5.1], [3.24, 3.79, 9.52], [0.44, 1.34, 3.16], [5.84, 1.41, 4.28], [9.05, 2.73, 6.71], [9.89, 0.38, 8.02], [3.29, 8.59, 8.42], [3.41, 2.31, 3.62], [8.68, 8.43, 7.35], [6.84, 0.31, 7.32], [1.97, 2.39, 0.89], [3.85, 4.69, 1.77], [4.4, 4.92, 4.87], [7.63, 7.72, 9.63], [4.57, 5.25, 7.68], [7.9, 0.26, 9.93], [1.18, 4.18, 3.02], [5.75, 7.47, 6.62], [2.35, 7.15, 2.47], [10.48, 8.36, 9.84], [2.98, 0.89, 8.81], [1.71, 5.59, 7.44]], "Zn": [[4.1, 8.46, 6.58], [7.6, 6.22, 3.08], [8.2, 1.49, 8.05], [7.19, 9.36, 8.62], [1.94, 7.25, 8.28], [9.53, 5.25, 0.65], [1.7, 0.3, 1.66], [0.44, 5.08, 6.04], [0.29, 2.08, 7.06], [10.1, 3.08, 2.8], [1.83, 10.05, 9.28], [4.93, 0.38, 8.22], [1.42, 4.67, 9.13], [9.66, 10.21, 9.96], [4.37, 5.9, 3.23], [0.18, 2.31, 10.55], [7.57, 1.94, 3.25], [7.53, 7.76, 5.86], [4.84, 2.99, 5.0], [1.61, 1.91, 4.62], [7.37, 3.76, 0.35], [2.98, 1.16, 6.8], [3.06, 4.35, 6.68]]}}, "density": {"method": "The volume that VASP's r²SCAN+rVV10 gave after the learned potential's quench.", "known_error": "It was 4% from the measured density (root mean square) in 45 oxide glasses and dense films.", "g_per_cm3": 5.86}, "thermal_conductivity": {"method": "Calculated by the harmonic theory of Allen and Feldman, in r²SCAN+rVV10 without spin, by our plane-wave PAW DFT code. That relaxed the cell's atoms again at its volume, to 0.003 eV/Å, and found its force constants by perturbation theory, at 500 eV and Γ. They were interpolated to 4×4×4 wavevectors, with the long-ranged forces of the Born charges. A mode's diffusivity sums its couplings to the others by the heat flux, and we gave that sum's delta function a Gaussian's standard deviation of 1 meV, which is four spacings of the lower half of the modes. The modes have Bose–Einstein statistics, and the structure is frozen at every temperature. Anharmonicity, the long free paths of sound waves, any electrons' heat and a film's interfaces are left out.", "known_error": "It usually reads low, and it failed its check on films. For about 55 bulk oxide glasses at room temperature, it gave a median 0.8 of the measured value, and 0.65 to 1.1 for eight in ten. About a quarter of those were measured as diffusivities, which we multiplied by our own heat capacities. For 19 oxide and nitride films the median was 0.8 too, but that range was 0.5 to 1.6, and it predicted the changes between one laboratory's films no better than assuming none. In–Zn and In–Ga–Zn oxides read 0.45 to 0.75, and no oxide of Hf or Zr could be checked. Other temperatures are nearly unchecked, and the cold values can be much lower still, as Si₃N₄'s was at 100 K.", "at_300_k_w_per_m_k": 0.787, "along_x_y_and_z_at_300_k_w_per_m_k": [0.755, 0.805, 0.8], "by_temperature_w_per_m_k": {"100 K": 0.457, "150 K": 0.592, "200 K": 0.682, "250 K": 0.744, "300 K": 0.787, "400 K": 0.839, "500 K": 0.867, "600 K": 0.884}}, "dielectric_response": {"method": "Perturbation theory in r²SCAN+rVV10 by our DFT code, on a shifted 2×2×2 mesh, with the ions' part from the harmonic modes at Γ. One soft mode can dominate that part in a cell.", "known_error": "These weren't themselves checked against measurements. In 356 oxide cells both constants were a median 2% above those of a method in VASP, whose static constant erred by about 25% against measured oxides. That one was 1.6 to 1.8 times too high for five of nine films with much La or Zr, and only 0.4 to 0.6 of the four highest measured constants, those of Nb₂O₅, SrTa₂O₆, LaLuO₃ and a bismuth borate.", "electronic_dielectric_constant": 3.87, "static_dielectric_constant": 12.4, "mean_born_charges_e": {"Ga": 2.9, "Hf": 4.79, "O": -2.08, "Zn": 2.11}}, "run_times": ["r²SCAN+rVV10 relaxation, perturbation theory with a field and Allen–Feldman sums in our DFT code (98 atoms): 574 s on 16 vCPUs (AMD EPYC)."]}